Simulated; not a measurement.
{"formula": "Hf3CN2", "space_group": "Immm", "property": "Bader charges", "method": {"name": "r²SCAN, with Bader's analysis of the density", "program": "our DFT code", "known_error": "In our tests on over 100 crystals, our DFT code's and VASP's mean charges of an element differed by 0.01 e in the median, and by about 0.3 e at most, in perchlorates, where our DFT code's match a calculation with all the electrons."}, "notes": ["A Bader charge is not an oxidation state: in a salt it's usually smaller, and in an alloy it also counts how the atoms share the space.", "Our own script averages the atoms' charges, and gives any maximum of the density on a bond between two like atoms of a non-metal or metalloid to those atoms.", "Electrons between the atoms, as in an electride, count as an atom's unless the density has a maximum there.", "The values leave out spin–orbit coupling."], "values": {"mean_charges_e": {"Hf": 2.07, "C": -2.26, "N": -1.97}, "mean_basin_volumes_Å3": {"Hf": 11.0, "C": 13.5, "N": 12.4}}, "structure": {"cell": {"a": 3.228, "b": 4.558, "c": 9.705}, "sites": [["Hf", "2a", 0, 0, 0], ["Hf", "4i", 0, 0, 0.3368], ["C", "2d", 0.5, 0, 0.5], ["N", "4j", 0.5, 0, 0.166]], "relaxed_in": "r²SCAN", "starting_structure": "a calculated one from the Alexandria database"}, "ground_state": {"method": "r²SCAN", "program": "our DFT code", "energy_above_hull_meV_per_atom": 2, "magnetic_order": "none"}, "run_times": {"this_property": ["Our DFT code, r²SCAN single point with Bader charges (6 atoms, 1,125 k-points): 19 s on 4 vCPUs (AMD EPYC)."]}}